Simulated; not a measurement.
{"what": "The passage of one Pt atom through monolayer h-BN with a single B vacancy, at 4% biaxial tension.", "series": ["Metals through monolayer h-BN with a single B vacancy, at 4% biaxial tension (the metal changes)", "Pt through monolayer h-BN with a single B vacancy, under biaxial tension (the strain changes)"], "method": "Plane-wave PAW DFT in our DFT code, with a smooth cutoff about 570 eV, Gaussian smearing of 0.01 eV, a dipole correction and a search for lower electronic states at each minimum and top. Structures, and every value that names no other method, are from r²SCAN+rVV10 on Γ alone, at its own lattice constant. The values of HSE06+rVV10, rev-vdW-DF2, RPBE are single points at those structures, and not their own minima or saddles. HSE06's rVV10 has our DFT code's own fitted damping. RPBE has no dispersion. The periodic cell is neutral, with one guest, and the sheet free-standing, with no substrate, metal film or field. Energies are static, with no zero-point or thermal terms, and with collinear spin and no spin–orbit coupling.", "search": "The learned potential PET-MAD-S 1.6 proposed the structures: it dropped the atom on up to ten spots of each face (or of one, where they're alike) and put it at 16 random places in the sheet, all within 2.3 Å of the defect's middle, and relaxed 6 ways through, of which 1 had its minima relaxed in DFT. The minima and tops given here were then relaxed in r²SCAN+rVV10, with every atom free and the cell fixed, the tops by a climbing elastic band. The atom was also dropped into the widest channel in r²SCAN+rVV10 itself. The path is the lowest over all those hops, which may be joined through copies by symmetry. Hops that looked far lower than the highest weren't climbed. No path was tried on which the atom stays behind in place of one of the sheet's, so a lower route may exist.", "lab_check": "The barriers are unchecked, as we found no measured one for a metal's passage through a known opening. Against related measurements, mostly on supported sheets or bulk crystals, r²SCAN+rVV10 missed two of our marks. Taking a top under the free atom's energy plus 0.3 eV as passable, it gave 4 of 5 reported outcomes (3 of them inferred with DFT's help), but not the only one that was blocked, Au at bilayer silica. For K on graphene it gave a binding 46% (0.46 eV) stronger, and a height just over 7% lower, than those on graphite, against marks of 25% and 7%. It met our marks on 6 bond lengths in graphene's holes (1.2% off on average; 4 are EXAFS fits of N-doped carbon powders) and on adatoms' sites and magnetism (5 of 6 right, but not Co's site).", "known_errors": "The search can miss a lower path or minimum. A second one, with other random starts and twice the effort, moved 5 of 58 random cases' barriers by over 0.1 eV: one down by 0.4 eV (53%), and four up by 8 to 14%. Another learned potential led DFT to a barrier over 0.1 eV lower in 2 of 27 (by 4 to 5%), and to such a deeper minimum in 1 of 28 (by 7% of its binding). Cells about twice as large moved 10 barriers by 0.05 eV on average (1.5% of their mean, but 45% of the smallest), and their binding energies by up to 7%, though the cases that depend most on the k-mesh weren't among them. In 4 cases VASP, on the same structures, differed by up to 0.02 eV in the barrier (at most 8%) and up to 0.13 eV in the binding energy (29% of that one).", "definitions": "A minimum counts if the guest has pulled none of the sheet's atoms from its place and lies within 3.1 Å of the defect's axis, or else only where no other was found. A landing is the lowest such one that an atom dropped from that side relaxed into, which can lie within the sheet, or at which the proposed paths stopped at over 0.5 Å from the middle on that side, if the way from there has the same top. A barrier is the path's top over that landing, so it leaves out the energy to get away again afterwards. The binding energy is the free atom's and the empty sheet's, less that of the deepest minimum that counts, which needn't lie on the path. A height is over the sheet's middle plane, as that lies about the atom. The solid metal is fcc Pt.", "empty_sheet": {"cell": "N36B35", "unstrained_lattice_constant_A": 2.499, "faces_are_alike": true, "widest_straight_channel_radius_to_the_nuclei_A": 1.78, "buckling_A": 0.0, "cell_moment_muB": {"r²SCAN+rVV10": 1.0, "HSE06+rVV10": 1.0, "rev-vdW-DF2": 1.0, "RPBE": 1.0}, "highest_filled_and_lowest_empty_level_from_the_upper_vacuum_eV": {"r²SCAN+rVV10": [-6.18, -4.76], "HSE06+rVV10": [-6.73, -4.39]}, "about": "This is the lowest form that was found from starts near the plain cut. One whose atoms have hopped to other sites could be lower.", "largest_move_as_the_opening_relaxed_A": 0.3}, "free_atom_moment_muB": {"r²SCAN+rVV10": 2.0, "HSE06+rVV10": 2.0, "rev-vdW-DF2": 2.0, "RPBE": 2.0}, "outcome": "In r²SCAN+rVV10 the opening holds the atom 5.3 eV more tightly than the perfect sheet does, so getting away costs more than passing.", "energies": {"barrier_from_above_eV": {"r²SCAN+rVV10": 0.73, "HSE06+rVV10": 0.73, "rev-vdW-DF2": 0.78, "RPBE": 0.91}, "binding_energy_eV": {"r²SCAN+rVV10": 7.36, "HSE06+rVV10": 7.3, "rev-vdW-DF2": 7.53, "RPBE": 6.36}, "top_over_the_free_atom_eV": {"r²SCAN+rVV10": -6.63, "HSE06+rVV10": -6.56, "rev-vdW-DF2": -6.75, "RPBE": -5.45}, "deepest_minimum_over_the_solid_metal_eV": {"r²SCAN+rVV10": -1.25}, "top_over_the_solid_metal_eV": {"r²SCAN+rVV10": -0.52}, "deepest_minimum_over_an_adatom_on_the_perfect_sheet_eV": {"r²SCAN+rVV10": -5.35, "HSE06+rVV10": -5.46, "rev-vdW-DF2": -5.47, "RPBE": -5.06}, "top_over_an_adatom_on_the_perfect_sheet_eV": {"r²SCAN+rVV10": -4.62, "HSE06+rVV10": -4.72, "rev-vdW-DF2": -4.69, "RPBE": -4.15}}, "agreement": {"barrier_from_above": "The 4 functionals span 0.18 eV (25% of r²SCAN+rVV10's value), and agree on the sign.", "binding_energy": "The 4 functionals span 1.17 eV (16% of r²SCAN+rVV10's value), and agree on the sign.", "top_over_the_free_atom": "The 4 functionals span 1.30 eV (20% of r²SCAN+rVV10's value), and agree on the sign."}, "rates": {"about": "log₁₀ of the passages a second of an atom at the upper landing, by Arrhenius's law with an assumed, and not calculated, attempt frequency of 10¹³ per second. It leaves out getting away on the far side, and the atom's leaving by easier ways.", "at_100_C": {"r²SCAN+rVV10": 3.1, "HSE06+rVV10": 3.1, "rev-vdW-DF2": 2.5, "RPBE": 0.7, "spread_in_decades": 2.4}, "at_400_C": {"r²SCAN+rVV10": 7.5, "HSE06+rVV10": 7.5, "rev-vdW-DF2": 7.2, "RPBE": 6.2, "spread_in_decades": 1.3}}, "landing_from_above": {"height_A": 0.9, "nearest_neighbours_A": {"N": [1.91, 1.95, 1.97]}, "guest_hirshfeld_moment_muB": 0.57, "guest_bader_charge_e": 0.8, "largest_move_of_a_sheet_atom_A": 0.23, "cell_moment_muB": {"r²SCAN+rVV10": 1.0, "HSE06+rVV10": 1.0, "rev-vdW-DF2": 1.0, "RPBE": 1.0}, "highest_filled_and_lowest_empty_level_from_the_upper_vacuum_eV": {"r²SCAN+rVV10": [-4.52, -3.99], "HSE06+rVV10": [-5.2, -3.62]}}, "top_of_the_path": {"height_A": -0.0, "nearest_neighbours_A": {"N": [1.89, 1.89, 1.89]}, "guest_hirshfeld_moment_muB": 0.48, "guest_bader_charge_e": 0.82, "largest_move_of_a_sheet_atom_A": 0.38, "cell_moment_muB": {"r²SCAN+rVV10": 1.0, "HSE06+rVV10": 1.0, "rev-vdW-DF2": 1.0, "RPBE": 1.0}, "highest_filled_and_lowest_empty_level_from_the_upper_vacuum_eV": {"r²SCAN+rVV10": [-5.13, -4.03], "HSE06+rVV10": [-5.9, -3.7]}, "energy_of_bending_the_sheet_alone_eV": 0.66}, "path": {"about": "From above to below, in r²SCAN+rVV10. Energies count from the landing from above, and the images' include the smearing's entropy.", "steps": [{"minimum_eV": 0.0, "height_A": 0.9, "nearest_neighbours_A": {"N": [1.91, 1.95, 1.97]}}, {"hop": "climbed", "top_eV": 0.73, "images_height_A": [0.9, 0.72, -0.0, -0.68, -0.9], "images_eV": [0.0, 0.14, 0.73, 0.16, 0.0], "images_cell_moment_muB": [1.0, 1.0, 1.0, 1.0, 1.0]}, {"minimum_eV": 0.0, "height_A": -0.9, "nearest_neighbours_A": {"N": [1.91, 1.95, 1.97]}}], "crosses_this_far_from_the_axis_A": 0.1}, "structures": {"about": "Cartesian positions in Å, from r²SCAN+rVV10, of the guest and of 24 of the sheet's atoms about its way.", "cell": [[15.596, 0.0, 0.0], [-7.798, 13.507, 0.0], [0.0, 0.0, 14.0]], "empty": ["N 1.55 -0.91 0.00", "B -1.35 2.31 0.00", "N -0.01 1.80 0.00", "N -1.32 3.81 0.00", "B 1.33 -2.32 0.00", "N 2.64 -3.05 0.00", "B 2.66 0.01 0.00", "N 3.95 -0.76 0.00", "B 1.34 2.30 0.00", "N 2.62 1.51 0.00", "B 0.00 4.53 0.00", "N 1.31 3.80 0.00", "B 3.93 -2.27 0.00", "B 3.91 2.26 0.00", "N -3.95 -0.76 0.00", "B -3.92 -2.26 0.00", "N -2.63 -3.04 0.00", "B -2.66 0.02 0.00", "N -1.54 -0.89 0.00", "B -3.92 2.26 0.00", "N -2.62 1.52 0.00", "B 0.00 -4.52 0.00", "B -1.32 -2.31 0.00", "N 0.00 -3.03 0.00"], "landing_from_above": ["Pt 0.01 -0.01 1.02", "N 1.53 -0.93 0.22", "B -1.34 2.37 0.08", "N -0.03 1.80 0.23", "N -1.33 3.84 -0.02", "B 1.37 -2.35 0.08", "N 2.66 -3.07 -0.02", "B 2.68 -0.04 0.08", "N 3.96 -0.77 -0.02", "B 1.31 2.35 0.08", "N 2.59 1.50 0.08", "B -0.01 4.56 -0.03", "N 1.31 3.83 -0.02", "B 3.94 -2.28 -0.02", "B 3.89 2.25 0.02", "N -3.95 -0.76 -0.01", "B -3.92 -2.27 -0.01", "N -2.63 -3.05 -0.01", "B -2.67 0.00 0.08", "N -1.50 -0.87 0.21", "B -3.92 2.26 0.01", "N -2.62 1.52 0.06", "B 0.00 -4.53 0.01", "B -1.34 -2.33 0.08", "N 0.01 -3.04 0.06"], "top_of_the_path": ["Pt 0.11 0.06 0.00", "N 1.62 -1.00 -0.36", "B -1.37 2.41 0.13", "N -0.06 1.91 0.35", "N -1.35 3.88 0.03", "B 1.40 -2.40 -0.14", "N 2.68 -3.11 -0.03", "B 2.72 -0.07 -0.13", "N 4.00 -0.79 -0.03", "B 1.30 2.39 0.12", "N 2.57 1.48 0.00", "B -0.01 4.58 0.03", "N 1.31 3.86 0.03", "B 3.96 -2.30 -0.03", "B 3.89 2.24 0.00", "N -3.96 -0.76 0.01", "B -3.93 -2.27 0.00", "N -2.64 -3.05 -0.01", "B -2.69 0.00 0.02", "N -1.53 -0.88 0.00", "B -3.92 2.27 0.03", "N -2.63 1.53 0.07", "B 0.00 -4.53 -0.03", "B -1.35 -2.33 -0.02", "N 0.01 -3.04 -0.07"]}, "run_times": ["relaxation with r²SCAN+rVV10 in our DFT code (2 atoms): 4 s on 8 vCPUs (AMD EPYC).", "starting structures, relaxed by the learned potential PET-MAD-S 1.6 (71 atoms): 55 s on 4 vCPUs (AMD EPYC).", "r²SCAN+rVV10 relaxations in our DFT code, with searches for lower electronic states, 17 runs (71 to 72 atoms): 76 to 261 s each on 16 vCPUs (AMD EPYC, Intel Xeon).", "a search for resting places and paths, by the learned potential PET-MAD-S 1.6 (72 atoms): 365 s on 8 vCPUs (AMD EPYC).", "r²SCAN+rVV10 climbing elastic band in our DFT code, with a search for lower electronic states at its top, 2 runs (72 atoms): 517 to 1,544 s each on 16 vCPUs (AMD EPYC, Intel Xeon).", "single points in our DFT code, with searches for lower electronic states, by r²SCAN+rVV10, rev-vdW-DF2, RPBE, 4 runs (1 to 72 atoms): 188 to 320 s each on 16 vCPUs (AMD EPYC, Intel Xeon).", "HSE06+rVV10 single point in our DFT code, started from r²SCAN+rVV10's, with searches for lower electronic states, 2 runs (72 atoms): 23 to 26 s each on one H100.", "single points in our DFT code, with searches for lower electronic states, by r²SCAN+rVV10 (71 atoms): 254 s on 16 vCPUs (Intel Xeon).", "HSE06+rVV10 single point in our DFT code, started from r²SCAN+rVV10's, with searches for lower electronic states, 2 runs (1 to 71 atoms): 19 to 45 s each on one H200.", "r²SCAN+rVV10 relaxation of the solid metal in our DFT code (1 atoms): 10 s on 8 vCPUs (AMD EPYC)."]}